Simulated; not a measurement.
{"formula": "KFe2Se3", "space_group": "Cmcm", "property": "band gap", "method": {"name": "HSE06, without phonons or spin–orbit coupling", "program": "dft", "known_error": "In our tests on 44 magnetic insulators of 3d metals, HSE06 missed the measured gap, mostly an edge of absorption, by 0.7 eV on average, and was usually too wide."}, "notes": ["Whether the gap is direct is judged in the zone of the magnetic cell, which is twice as large as the crystal's primitive cell and folds its bands.", "HSE06 can open a false gap in a magnetic chalcogenide, pnictide or intermetallic compound of V, Cr, Fe, Co or Ni that is really a metal, or make a real gap far too wide: in one of our tests three times the measured one.", "The remaining notes are on the crystal's structure and ground state.", "r²SCAN can choose the wrong magnetic order, or give one to a crystal that really has none."], "structure": {"cell": {"a": 9.346, "b": 11.753, "c": 5.694}, "sites": [["K", "4c", 0, 0.1664, 0.25], ["Fe", "8e", 0.355, 0, 0], ["Se", "4c", 0, 0.6227, 0.25], ["Se", "8g", 0.2185, 0.8849, 0.25]], "relaxed_in": "r²SCAN", "starting_structure": "a calculated one from the Materials Project"}, "values": {"band_gap_eV": 1.96, "gap_type": "indirect", "least_direct_gap_eV": 2.17}, "ground_state": {"method": "r²SCAN", "program": "dft", "energy_above_hull_meV_per_atom": 0, "band_gap_eV": 1.2, "magnetic_order": "antiferromagnetic"}, "run_times": {"this_property": ["HSE06 single point with band energies (24 atoms, 12 k-points, bands at 10 k-points, spin-polarised): 96 s on 32 vCPUs (AMD EPYC)."]}}